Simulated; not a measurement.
{"formula": "Cs2YNpSe4", "space_group": "P2/m", "property": "refractive index and optical absorption", "method": {"name": "r²SCAN+rVV10 by independent particles, moved to HSE06's gap, without excitons, local fields, phonons or spin–orbit coupling", "program": "dft", "known_error": "We have no test on magnets, and in our tests on 54 other crystals with direct gaps over 1.2 eV, it missed the refractive index measured below the gap by 3% on average."}, "notes": ["Spin–orbit coupling, which is left out, splits a partly filled f shell, and may change the gap and this spectrum markedly.", "The onsets share the error of HSE06's gap. We have no test on such magnets, and in our tests on four magnetic dioxides of actinides HSE06 missed the measured gap by 0.3 eV on average.", "The remaining notes are on the crystal's structure and ground state.", "A partly filled 5f shell has several states in r²SCAN, and a calculation can end in one that is up to 0.1 eV per atom above the lowest, with another gap and another ranking of the magnetic orders.", "The ground state's moments on neptunium are the spins alone, without the orbital moments that spin–orbit coupling brings. The real moments on neptunium, and their order, may be quite different, or they may vanish.", "r²SCAN puts the filled 5f levels of neptunium too high and the empty ones too low, so the real gap may be much wider than r²SCAN's.", "r²SCAN+rVV10 can choose the wrong magnetic order, or give one to a crystal that really has none."], "caution": "Some of these results are doubtful; see the notes after them.", "structure": {"cell": {"a": 7.414, "b": 4.278, "c": 8.682, "beta": 106.55}, "sites": [["Cs", "1a", 0, 0, 0], ["Cs", "1e", 0.5, 0.5, 0], ["Y", "1f", 0, 0.5, 0.5], ["Np", "1g", 0.5, 0, 0.5], ["Se", "2m", 0.2235, 0, 0.6879], ["Se", "2n", 0.2643, 0.5, 0.3104]], "relaxed_in": "r²SCAN+rVV10", "starting_structure": "a calculated one from the Alexandria database"}, "values": {"refractive_index_at_long_wavelengths": 2.32, "electronic_permittivity": 5.39, "refractive_index_at_589_nm": 2.58, "refractive_index_at_589_nm_by_polarisation": {"nearly perpendicular to the ab plane": 2.37, "at 7° from a": 2.65, "along b": 2.74}, "birefringence_at_long_wavelengths": 0.231, "birefringence_at_589_nm": 0.37, "abbe_number": null, "onset_of_direct_absorption_at_1_per_μm_eV": 1.61, "onset_above_band_gap_eV": 0.02, "onset_of_direct_absorption_at_10_per_μm_eV": 2.42, "direct_absorption_at_589_nm_per_μm": 6.3, "efficiency_of_an_ideal_solar_cell_0.5_μm_thick_by_direct_absorption_percent": 29.2}, "ground_state": {"method": "r²SCAN+rVV10", "program": "dft", "energy_above_hull_meV_per_atom": 3, "magnetic_order": "antiferromagnetic"}, "notes_on_the_results": {"notes": ["Every transition is moved up by 0.88 eV, which makes the least direct gap 1.60 eV, as in HSE06. That is also its band gap.", "The transition across r²SCAN+rVV10's least direct gap is weak: its Kane energy 2|p|²/m is 0.36 eV, as a mean over polarisations. The first transition at that point whose mean Kane energy is 1 eV or more lies 2.18 eV higher.", "Some polarisation reaches 1 per μm at 1.60 eV, and at 2.18 eV all of them do, a spread of 0.58 eV. The first polarisation lies along b and the last at 5° from c, 90° apart.", "Up to 9 eV, the mean ε₂, smoothed by 0.1 eV, has peaks of 1.8 at 2.4 eV, 5.4 at 4.9 eV and 7.5 at 7.5 eV.", "Light of 589 nm lies above the direct gap, so the index there is the real part of a complex one, which we haven't tested and which can change fast with the wavelength. The mean index doesn't rise from 656 nm to 486, where it is 2.50 and 2.24, so it has no Abbe number.", "Sunlight (AM1.5G) offers 25.6 mA/cm² above the band gap of 1.60 eV, of which a film 500 nm thick on a mirror, with no reflection at its front, absorbs 24.4. With only the radiative loss of a perfect absorber with that gap, a film's efficiency would be 29.2%. That is as uncertain as the absorption near the edge.", "The shift exceeds the gap that it corrects, so the strength of the absorption near the edge is uncertain. Where that absorption is strong, the index is uncertain too, even at long wavelengths. In a magnet one shift for all transitions is crude, and those within an ion's own shell, which colour many such crystals, are missing. With Np, spin–orbit coupling could lower the edge by anything from almost nothing to about 1.2 eV, and no value from this spectrum is corrected for that. If p, d or f levels of Np form a band edge, spin–orbit coupling mixes them, which can brighten a weak or forbidden transition, though not one that parity forbids, and can shrink the spread between polarisations. r²SCAN+rVV10 misplaces the f levels of Np, so the transitions from or to them are unreliable."]}, "run_times": {"this_property": ["HSE06 single point with band energies (16 atoms, 18 k-points, bands at 7 k-points, spin-polarised): 40 min on 16 vCPUs (Intel Xeon).", "HSE06 single point with band energies (16 atoms, 18 k-points, bands at 7 k-points, spin-polarised): 13 min on 32 vCPUs (Intel Xeon).", "PBEsol+U single point, 2 runs (16 atoms, 6 k-points, spin-polarised): 38 s to 7.6 min each on 4 vCPUs (Intel Xeon).", "PBEsol+U search for the lowest filling of the orbitals (16 atoms, 6 k-points, spin-polarised, light settings): 4.9 min on 4 vCPUs (Intel Xeon).", "r²SCAN+rVV10 single point with independent-particle optics, 2 runs (16 atoms, 80 k-points, spin-polarised): 6.0 min (1 k-point for the optics, 61 empty bands) and 45 min (125 empty bands, k·p interpolation between the k-points) on 16 vCPUs (Intel Xeon).", "Together these used 32 vCPU-hours."]}}